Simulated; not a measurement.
{"formula": "Tl2Fe2Cl7", "space_group": "Cm", "property": "magnetic ordering temperature, exchange couplings and magnons", "method": {"name": "r²SCAN+U+rVV10 (U = 2.5 eV on Fe) fit to collinear orders' energies, with a classical Monte Carlo", "program": "The DFT code and UppASD 6.0.2", "known_error": "On oxides and fluorides with a U it was mostly too low, and came within a quarter of the measured ordering temperature for 7 of 9 in our first test but only 1 of 11 in a second, where it gave 0.1 to 2 times the measured one, and it was far too high for a ferromagnetic iodide."}, "notes": ["These values belong to the calculated collinear order, which may well not be the real one, and another order would have others.", "The couplings are from the energies of collinear orders, with the relaxed crystal held. 20 runs were made, in cells of up to 22 atoms. The k-meshes have 18 to 36 points.", "The Curie–Weiss temperature is much rougher than an ordering temperature, and can have the wrong sign where couplings compete.", "With a U the couplings and magnons may still be too strong. Classical spins order too low, which can hide that in the temperature.", "An element's sites are numbered as they come in the structure.", "The values leave out spin–orbit coupling.", "The remaining notes are on the crystal's structure and ground state.", "In our tests on five chlorides and bromides, the gap in r²SCAN with a U was up to 1.5 eV too narrow.", "r²SCAN+U+rVV10 can choose the wrong magnetic order, or give one to a crystal that really has none.", "With a U, an order of the d orbitals can distort a crystal far more than it really does."], "caution": "Some of these results are doubtful; see the notes after them.", "values": {"curie_temperature_K": null}, "structure": {"cell": {"a": 10.003, "b": 10.396, "c": 6.585, "beta": 106.19}, "sites": [["Tl", "4b", 0, 0.2432, 0], ["Fe", "2a", 0.2489, 0, 0.4477], ["Fe", "2a", 0.6648, 0, 0.5338], ["Cl", "2a", 0.0195, 0, 0.3556], ["Cl", "2a", 0.3352, 0, 0.7958], ["Cl", "2a", 0.6474, 0, 0.1884], ["Cl", "4b", 0.1845, 0.3146, 0.7095], ["Cl", "4b", 0.3207, 0.1721, 0.3094]], "relaxed_in": "r²SCAN+U+rVV10 (U = 2.5 eV on Fe)", "starting_structure": "a calculated one from the Open Quantum Materials Database"}, "ground_state": {"method": "r²SCAN+U+rVV10", "program": "dft", "energy_above_hull_meV_per_atom": 86, "magnetic_order": "ferrimagnetic", "kind_of_order_is_decided_in_this_method": false}, "notes_on_the_results": {"notes": ["The fit is too poor for any of the figures below to be given as a value. Such a misfit comes from couplings of more than two spins, from orbitals that are filled differently in different orders, or from longer couplings than could be fitted.", "They are fitted to E = −Σ J e·e over pairs of unit vectors, so a positive J favours parallel spins. There are 7 couplings, out to 7.2 Å, which take in those of longer bonds. Of the couplings, 3 are too small to tell from none, and taken as none. The fit has no separate term for 2 bonds within that reach, the shortest at 7.21 Å, so their couplings are either missing or taken in by others. The fit misses the energies by 0.20 meV per spin, where those energies span 2.5 meV per spin. The spins are Fe1 5.0 and Fe2 4.0 μB, by the orders' net moments.", "The chief couplings in meV, each with the first atom's number of such neighbours and how their spins lie: Fe1–Fe2 −0.51 (1 at 4.04 Å, opposed), +0.64 (1 at 6.03 Å, opposed), −1.38 (1 at 7.20 Å, opposed); Fe1–Fe1 −0.57 (2 at 6.59 Å, parallel).", "All of one atom's couplings add up to: Fe1 +0.10, Fe2 +1.24 meV. In such a sum each counts as positive where it favours this order. In the model, parallel spins lie 1.2 meV per spin above this order, with the structure held.", "Cooled in UppASD, the model ends in a spiral or canted state, 0.72 meV per spin below this order. That gain is 68.3% of the cooled state's energy. In that state the Fe1–Fe2 pairs at 6.03 Å that are opposed in this order have a mean cosine of +0.99, and the Fe1–Fe1 pairs at 6.59 Å that are parallel in this order have a mean cosine of −0.41.", "In a classical Monte Carlo (UppASD) the cooled state orders at 0.89 K, against 8.4 K in mean field. That state isn't the collinear order that was calculated. In one direction its order has next to no stiffness, since its layers or chains are hardly coupled or since couplings cancel, and a lone layer or chain of such spins never quite orders. So the Monte Carlo's figure is only an estimate: the temperature at which the order spreads across the finite sample that was simulated, or across one of its layers. Whether and where the real crystal orders would depend on its anisotropy and on quantum fluctuations, which are left out. The Curie–Weiss temperature is −7.4 K for these classical spins. In a ferrimagnet the Curie–Weiss temperature describes only the susceptibility far above the transition, and says little about the transition itself.", "With the same couplings, quantum spins that all had one S would have mean-field and Curie–Weiss temperatures (S + 1)/S times as large as these classical ones. But the model's moments differ in size, and if the real spins do too, no such factor holds.", "The remaining notes are on the crystal's structure and ground state.", "The crystal's relaxation moved far from the starting structure.", "The crystal's relaxation began in space group C2/m with 11 atoms in the primitive cell, and didn't keep that symmetry.", "Against the structure on which the magnetic orders were first compared, the lowest one's relaxation shifts atoms by up to 0.97 Å."]}, "run_times": {"this_property": ["r²SCAN+U+rVV10 single point, 2 runs (11 atoms, 36 k-points, spin-polarised): 15 to 27 s each on 4 vCPUs.", "r²SCAN+U+rVV10 single point, 18 runs (22 atoms, spin-polarised): from 8 s (20 k-points) to 27 s (18 k-points) on 16 vCPUs, summing to 4.5 min.", "UppASD, classical Heisenberg Monte Carlo temperature scan with the model's ground state (2 spins and 4 couplings per cell, supercells of some thousands of spins): 26 s on 16 vCPUs (Intel Xeon).", "Together these used 83 vCPU-minutes."]}}